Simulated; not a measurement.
{"formula": "Cs2CaF4", "space_group": "I4/mmm", "property": "effective masses", "method": {"name": "r²SCAN without spin–orbit coupling or phonons, as the bare bands' conductivity masses, averaged over each edge's carriers at 300 K", "program": "The DFT code and BoltzTraP2 26.3.1", "known_error": "We have no test on bands as narrow as its holes', whose masses depend strongly on the functional, and whose real carriers often hop as small polarons, while in our tests the electrons' masses of 12 semiconductors were 8% off HSE06's."}, "notes": ["A carrier's mass is the harmonic mean over directions.", "The distance to the next band is the least at one k-point, among the states within 0.1 eV of the edge.", "Coordinates of k are in the reciprocal axes of the conventional cell.", "The remaining notes are on the crystal's structure and ground state.", "The gap of a halide in r²SCAN is typically 25 to 35% too narrow, by our tests."], "values": {"electron_mass_mₑ": 0.49, "electron_masses_by_direction_mₑ": {"in the ab plane": 0.47, "along c": 0.55}, "electron_density_of_states_mass_mₑ": 0.48, "effective_density_of_conduction_states_at_300_K_per_cm3": 8.4e+18, "conduction_bottom_at": "Γ", "distance_to_the_next_conduction_band_eV": 0.6, "hole_mass_mₑ": 4.6, "hole_masses_by_direction_mₑ": {"in the ab plane": 3.3, "along c": 18}, "hole_density_of_states_mass_mₑ": 15, "effective_density_of_valence_states_at_300_K_per_cm3": 1.5e+21, "valence_top_at": "zone-boundary point k = (0.5, 0.5, 0)", "distance_to_the_next_valence_band_eV": 0.0}, "structure": {"cell": {"a": 4.491, "c": 14.869}, "sites": [["Cs", "4e", 0, 0, 0.3508], ["Ca", "2a", 0, 0, 0], ["F", "4c", 0, 0.5, 0], ["F", "4e", 0, 0, 0.1513]], "relaxed_in": "r²SCAN", "starting_structure": "a calculated one from the Materials Project"}, "ground_state": {"method": "r²SCAN", "program": "dft", "energy_above_hull_meV_per_atom": 0, "magnetic_order": "none"}, "run_times": {"this_property": ["r²SCAN single point with band energies, 2 runs (7 atoms, 75 k-points): 4 s (bands at 48 k-points) and 5 s (bands at 1 k-point) on 4 vCPUs (AMD EPYC).", "r²SCAN single point with band energies, 4 runs (7 atoms, 75 k-points): from 7 s to 10 s (both of those: bands at 320 k-points) on 16 vCPUs (AMD EPYC), summing to 33 s.", "BoltzTraP2, band interpolation and Boltzmann transport (7 atoms, 7 bands, 520 irreducible k-points): 8 s on 4 vCPUs (Intel Xeon).", "Together these used 9.9 vCPU-minutes."]}}